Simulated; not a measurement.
{"formula": "SnIr3Te5", "space_group": "P2/m", "property": "Bader charges", "method": {"name": "r²SCAN, with Bader's analysis of the density", "program": "our DFT code", "known_error": "In our tests on over 100 crystals, our DFT code's and VASP's mean charges of an element differed by 0.01 e in the median, and by about 0.3 e at most, in perchlorates, where our DFT code's match a calculation with all the electrons."}, "notes": ["Sites are numbered by element in the order of the structure's list, and are given only where an element's atoms differ by 0.05 e or more.", "A Bader charge is not an oxidation state: in a salt it's usually smaller, and in an alloy it also counts how the atoms share the space.", "Our own script averages the atoms' charges, and gives any maximum of the density on a bond between two like atoms of a non-metal or metalloid to those atoms.", "Electrons between the atoms, as in an electride, count as an atom's unless the density has a maximum there.", "The values leave out spin–orbit coupling."], "structure": {"cell": {"a": 6.453, "b": 4.08, "c": 16.243, "beta": 91.05}, "sites": [["Sn", "2m", 0.3557, 0, 0.2567], ["Ir", "1a", 0, 0, 0], ["Ir", "1h", 0.5, 0.5, 0.5], ["Ir", "2m", 0.0071, 0, 0.663], ["Ir", "2n", 0.4981, 0.5, 0.1655], ["Te", "2m", 0.367, 0, 0.9266], ["Te", "2m", 0.3813, 0, 0.5953], ["Te", "2n", 0.1307, 0.5, 0.0947], ["Te", "2n", 0.1318, 0.5, 0.4257], ["Te", "2n", 0.1409, 0.5, 0.7564]], "relaxed_in": "r²SCAN", "starting_structure": "a calculated one from the Alexandria database"}, "values": {"mean_charges_e": {"Sn": 0.75, "Ir": -0.54, "Te": 0.18}, "charges_of_unlike_sites_e": {"Ir1": -0.41, "Ir2": -0.38, "Ir3": -0.54, "Ir4": -0.69, "Te1": 0.19, "Te2": 0.03, "Te3": 0.21, "Te4": 0.25, "Te5": 0.21}, "mean_basin_volumes_Å3": {"Sn": 21.4, "Ir": 21.4, "Te": 25.6}}, "ground_state": {"method": "r²SCAN", "program": "our DFT code", "energy_above_hull_meV_per_atom": 12, "magnetic_order": "none"}, "run_times": {"this_property": ["Our DFT code, r²SCAN single point with Bader charges (18 atoms, 216 k-points): 33 s on 16 vCPUs (Intel Xeon)."]}}